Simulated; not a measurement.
{"formula": "Ca0.631Sr0.369O", "space_group": "Fm-3m", "property": "random alloy", "of": {"alloy": "Ca1-xSrxO", "x": 0.369}, "method": {"name": "r²SCAN on a special quasirandom cell of 130 atoms, at 0 K and without the entropy of mixing; the gap is HSE06's without spin–orbit coupling, self-consistent on one k-point, plus what a dense mesh adds in the end members, and with degenerate band edges averaged", "program": "The DFT code, and icet 4.0 for the arrangement", "known_error": "In our tests on four oxides of alkali or alkaline-earth metals to which it gave over 4 eV, HSE06 was 1.0 to 1.7 eV narrower than the measured band gap; in 15 alloys, mostly of tetrahedral semiconductors, its bowing was 0.2 eV off on average."}, "notes": ["The gap with spin–orbit coupling is HSE06's, less the 0.02 eV that the coupling takes from the end members' gaps in r²SCAN, in proportion.", "The distances are means over each shared site's 6 nearest atoms.", "The formation energy is relative to fcc Ca, fcc Sr (ferromagnetic in r²SCAN, unlike the real metal; the moments lower that metal by about 8 meV per Sr atom) and O₂ molecules.", "In hindsight, the tests on four oxides probably overstate HSE06's error by about a fifth, since for Li₂O and CaO they set its indirect gap against a measured one that is probably direct. With its direct gaps for those two, HSE06 is about 0.8 to 1.35 eV too narrow."], "values": {"band_gap_eV": 5.07, "band_gap_with_spin_orbit_eV": 5.05, "gap_type": "indirect", "valence_top_at": "Γ", "conduction_bottom_at": "X", "least_direct_gap_eV": 5.3, "bowing_at_this_x_eV": 0.24, "end_members_gaps_in_this_structure_eV": {"CaO": 5.31, "SrO": 4.79}, "mixing_energy_meV_per_atom": 30.8, "interaction_parameter_eV_per_shared_site": 0.264, "formation_energy_eV_per_atom": -3.098, "density_g_per_cm3": 4.06, "volume_Å3_per_atom": 15.05, "volume_above_vegards_law_percent": 0.5, "mean_nearest_neighbour_distances_Å": {"Ca–O": 2.44, "Sr–O": 2.52}}, "structure": {"cell": {"a": 4.937}, "sites": [[{"Ca": 0.631, "Sr": 0.369}, "4a", 0, 0, 0], ["O", "4b", 0.5, 0.5, 0.5]], "relaxed_in": "r²SCAN", "starting_structure": "one between the relaxed CaO and SrO, both begun in the structure of CaO, which is a measured one from the Crystallography Open Database"}, "ground_state": {"method": "r²SCAN", "program": "dft", "energy_above_hull_meV_per_atom": 31}, "notes_on_the_results": {"notes": ["The structure is the supercell's average, in CaO's symmetry, and the atoms lie up to 0.19 Å from its sites. A learned potential took the relaxation's first steps, and DFT finished it."]}, "run_times": {"this_property": ["r²SCAN single point, 3 runs (2 atoms): from 3 s (7×7×7 k-mesh, spin-polarised) to 5 s (520 k-points) on 4 vCPUs, summing to 12 s.", "r²SCAN relaxation (2 atoms, 7×7×7 k-mesh, 4 steps): 5 s on 4 vCPUs (Intel Xeon).", "r²SCAN single point with band energies, 3 runs (2 atoms): from 2 s (7×7×7 k-mesh, bands at 73 k-points) to 4 s (65 k-points, bands at 2 k-points) on 4 vCPUs, summing to 10 s.", "The learned potential PET-MAD, first guess at the structure, which DFT may not use (2 atoms): 10 s on 4 vCPUs (AMD EPYC).", "r²SCAN single point, 3 runs (2 atoms): from 4 s (7×7×7 k-mesh, spin-polarised) to 5 s (520 k-points) on 4 vCPUs (AMD EPYC), summing to 13 s.", "r²SCAN relaxation (2 atoms, 7×7×7 k-mesh, 5 steps): 5 s on 4 vCPUs (AMD EPYC).", "r²SCAN relaxation (130 atoms, 2×2×2 k-mesh, 4 steps): 2.1 min on 16 vCPUs (AMD EPYC).", "r²SCAN single point with band energies, 4 runs (2 atoms): from 3 s (7×7×7 k-mesh, bands at 12 k-points) to 5 s (7×7×7 k-mesh, bands at 68 k-points) on 4 vCPUs (AMD EPYC), summing to 15 s.", "r²SCAN single point with band energies (130 atoms, 1 k-point, bands at 4 k-points): 35 s on 16 vCPUs (AMD EPYC).", "The learned potential PET-MAD, relaxations of the shaken end members, with the choice of their supercell (130 atoms): 39 s on 4 vCPUs (AMD EPYC).", "HSE06 single point with band energies, 2 runs (2 atoms, bands at 2 k-points): 5 s (6×6×6 k-mesh) and 6 s (65 k-points) on 16 vCPUs (AMD EPYC).", "HSE06 single point with band energies, 2 runs (2 atoms, bands at 2 k-points): 5 s (5×5×5 k-mesh) and 5 s (65 k-points) on 16 vCPUs (AMD EPYC).", "icet and the learned potential PET-MAD, search for a special quasirandom structure, and its relaxation to start DFT from (130 atoms): 31 s on 4 vCPUs (Intel Xeon).", "r²SCAN+SOC single point with band energies (2 atoms, 65 k-points, bands at 2 k-points): 4 s on 4 vCPUs (AMD EPYC).", "r²SCAN+SOC single point with band energies (2 atoms, 65 k-points, bands at 2 k-points): 5 s on 4 vCPUs (AMD EPYC).", "HSE06 single point with unfolded bands (130 atoms, 1 k-point, bands at 2 k-points): 43 min on 16 vCPUs (AMD EPYC).", "Together these used 13 vCPU-hours.", "Its runs, timed or not, include those on its pure end members."]}}